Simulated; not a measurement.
{"formula": "FePd3", "space_group": "Pm-3m", "property": "relaxed structure and ground state", "method": {"name": "r²SCAN", "program": "dft", "in_general": "The crystal is relaxed with density functional theory in a plane-wave PAW code, using r²SCAN, a meta-GGA functional, with spin. DFT starts from a learned potential's guess (PET-MAD or PET-OMat) where that lies near the starting structure, and from the starting structure too where the guess goes far. A few collinear magnetic orders are tried wherever a moment survives, and the relaxation keeps the starting symmetry unless such an order lowers it. All this is at 0 K, for perfectly ordered crystals, without zero-point energy, spin–orbit coupling, a Hubbard U or long-range dispersion forces.", "caveats": ["In our tests r²SCAN made most magnetic metals' net moments too large, a few by over half. A weak moment can be several times too large, and even a large one may not be real.", "r²SCAN puts the magnetic metals Cr, Fe and Co too low in energy beside many of their compounds, so one that has been made can seem unstable, most of all where that element is among its competing phases. In our tests, the formation energies of CoSb, Co₂P, Zr₂Co, HfCo₂, FeGe, FeSi and Cr₃Si lay about 0.1 to 0.2 eV per atom above measured ones, but those of Pt's alloys with Cr or Fe (CrPt₃, FePt, FePt₃ and Fe₃Pt) lay about as far below."]}, "notes": ["r²SCAN puts the magnetic metals Cr, Fe and Co too low in energy beside many of their compounds, so one that has been made can seem unstable, most of all where that element is among its competing phases. In our tests, the formation energies of CoSb, Co₂P, Zr₂Co, HfCo₂, FeGe, FeSi and Cr₃Si lay about 0.1 to 0.2 eV per atom above measured ones, but those of Pt's alloys with Cr or Fe (CrPt₃, FePt, FePt₃ and Fe₃Pt) lay about as far below.", "In our tests r²SCAN made most magnetic metals' net moments too large, a few by over half. A weak moment can be several times too large, and even a large one may not be real."], "values": {"volume_Å3_per_atom": 14.38, "density_g_per_cm3": 10.83, "formation_energy_eV_per_atom": -0.156, "cohesive_energy_eV_per_atom": 4.4, "band_gap_eV": 0.0, "magnetic_order": "ferromagnetic", "net_spin_moment_μB_per_formula_unit": 4.45, "largest_atomic_spin_moment_μB": 3.57}, "structure": {"cell": {"a": 3.861}, "sites": [["Fe", "1a", 0, 0, 0], ["Pd", "3c", 0, 0.5, 0.5]], "relaxed_in": "r²SCAN", "starting_structure": "a calculated one from the Materials Project", "before_relaxation": {"space_group": "Pm-3m", "cell": {"a": 3.865}, "sites": [["Fe", "1a", 0, 0, 0], ["Pd", "3c", 0, 0.5, 0.5]]}}, "notes_on_the_results": {"notes": ["Relaxed FePd₃: space group Pm-3m, 4 atoms in the primitive cell, 14.38 Å³ per atom, 10.83 g/cm³", "Neighbours: Fe has 12 Pd at 2.73 Å [cuboctahedron]. Pd has 4 Fe at 2.73 Å and 8 Pd at 2.73 Å [cuboctahedron]. The shortest Fe–Fe distance is 3.86 Å.", "Formation energy: −0.156 eV per atom, from ferromagnetic bcc Fe (space group Im-3m) and fcc Pd (space group Fm-3m, ferromagnetic in r²SCAN, unlike the real metal; the moments lower it by about 10 meV per atom).", "Magnetism: ferromagnetic, with a net moment of 4.45 μB per formula unit (μ₀M = 0.902 T). The moments within atomic spheres, whose radii are about 0.4 of each atom's shortest bond and so grow with it, are Fe 3.57, Pd 0.35 μB.", "This is the lowest state found from seven collinear starts. On the structure relaxed from parallel spins, rougher runs with fewer k-points give the states these energies in meV per Fe, by the share of Fe–Fe pairs that are opposed: parallel, 0; 1/6 at 3.86 Å, +82; 1/3 at 3.86 Å, +82; 2/3 at 3.86 Å, +102; all at 3.86 Å, +175. With each relaxed and with the full k-points, the best other state of short period lies 87 meV per Fe higher. An order that turns over less often, as with two layers up and two down, or unevenly, as with one spin in four, lies closer to parallel spins, at +82 meV per Fe in the rougher runs, but isn't counted as the best other state. The list leaves out the state without moments, which lies at +2442.", "Band gap (r²SCAN): none, so it is a metal. The density of states at the Fermi level, averaged over about 0.1 eV, is 0.46 per eV per atom. Its spin polarisation is 48%, in favour of the minority spin."]}, "run_times": {"this_calculation": ["r²SCAN single point, 11 runs: from 3 s (4 atoms, 256 k-points, spin-polarised) to 41 s (16 atoms, 256 k-points, spin-polarised, light settings) on 4 vCPUs, summing to 2.1 min.", "r²SCAN relaxation, 3 runs (spin-polarised, 5 steps): from 14 s (4 atoms, 686 k-points) to 55 s (4 atoms, 3,456 k-points) on 4 vCPUs, summing to 97 s.", "r²SCAN single point (4 atoms, 9×9×9 k-mesh, spin-polarised, light settings): 8 s on 4 vCPUs (Intel Xeon 6975P-C).", "r²SCAN single point with band energies (4 atoms, 3,456 k-points, bands at 140 k-points, spin-polarised): 20 s on 4 vCPUs (Intel Xeon Platinum 8375C).", "Together these used 17 vCPU-minutes."]}}